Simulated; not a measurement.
{"formula": "C8H12BiCu2I5N4", "space_group": "P-1", "property": "relaxed structure and formation energy", "method": {"name": "r²SCAN+rVV10", "program": "our DFT code", "known_error": "On molecular and organic crystals with hydrogen in our tests, none with a Hubbard U, it put 14 formation energies 0.1 eV per atom below their measured enthalpies, and made volumes 5% too small, on average. Its competing phases and elements may have used any of our builds. Put on one zero, their energies agreed within 0.13 meV per atom in nine of ten, but about one magnetic run in fifty ended in another state."}, "notes": ["The values with spin–orbit coupling rest on a further run, with no atom moved. All the others leave it out. In our tests on six compounds, our DFT code and VASP differed by 0.01 eV per atom on average in the coupling's effect on the formation energy.", "The hull is built from a list of measured and predicted phases of these elements, in the same method. Most of those were relaxed by a learned potential and then loosely by DFT, which in a few left the potential's cell as it was.", "In our tests the cohesive energies of 22 transition metals missed by 0.4 eV per atom on average, and a compound carries its elements' errors in proportion.", "Without spin–orbit coupling, which lowers free atoms of Tl, Pb, Bi and Po, the cohesive energy is too high.", "The formation energy leaves out zero-point energy, which matters with so much hydrogen.", "An organic compound can lie far above the hull and still keep, since its bonds change only over high barriers.", "The groups are judged by their atoms' distances, and leave out bonds to metals.", "A label such as Cu1 counts that element's sites, in the structure's order.", "Our list of phases has no other structure of this formula, so none was compared.", "r²SCAN binds monovalent Cu in halides too weakly against divalent Cu and the metal, by 0.3 to 0.5 eV for each Cu atom in our tests against measurement. So it makes the real CuCl, CuBr and CuI unstable, and halides with less Cu too stable.", "r²SCAN+rVV10 puts Cu's and Ag's filled d levels too high, so such a compound's gap is typically 0.6 to 1.1 eV too narrow, and can close.", "With spin–orbit coupling a gap in r²SCAN+rVV10 is usually too narrow, so it needn't be nearer the real one than the gap without."], "caution": "Some of these results are doubtful; see the notes after them.", "structure": {"cell": {"a": 8.187, "b": 10.737, "c": 12.988, "alpha": 111.68, "beta": 90.55, "gamma": 90.99}, "sites": [["Bi", "2i", 0.1463, 0.3991, 0.3351], ["Cu", "2i", 0.2947, 0.6795, 0.6008], ["Cu", "2i", 0.4907, 0.1751, 0.8086], ["C", "2i", 0.0313, 0.2387, 0.7877], ["C", "2i", 0.1363, 0.7946, 0.1992], ["C", "2i", 0.2266, 0.979, 0.0147], ["C", "2i", 0.2337, 0.0317, 0.4763], ["C", "2i", 0.3181, 0.0449, 0.9547], ["C", "2i", 0.3269, 0.0649, 0.5778], ["C", "2i", 0.3781, 0.6171, 0.9116], ["C", "2i", 0.4057, 0.4763, 0.8821], ["N", "2i", 0.2722, 0.8189, 0.1905], ["N", "2i", 0.3914, 0.0962, 0.9053], ["N", "2i", 0.3985, 0.0941, 0.6605], ["N", "2i", 0.429, 0.3637, 0.859], ["H", "2i", 0.0525, 0.2223, 0.7008], ["H", "2i", 0.0553, 0.3446, 0.8368], ["H", "2i", 0.1145, 0.1775, 0.8141], ["H", "2i", 0.1517, 0.1133, 0.4821], ["H", "2i", 0.1426, 0.0495, 0.0707], ["H", "2i", 0.1577, 0.8935, 0.9562], ["H", "2i", 0.1635, 0.939, 0.461], ["H", "2i", 0.3146, 0.6335, 0.8435], ["H", "2i", 0.3151, 0.0175, 0.4069], ["H", "2i", 0.3097, 0.9445, 0.0642], ["H", "2i", 0.3043, 0.6536, 0.9859], ["H", "2i", 0.4956, 0.6713, 0.9278], ["I", "2i", 0.073, 0.8543, 0.7009], ["I", "2i", 0.105, 0.3775, 0.1021], ["I", "2i", 0.1908, 0.443, 0.5983], ["I", "2i", 0.3345, 0.6616, 0.3986], ["I", "2i", 0.4394, 0.2224, 0.2848]], "relaxed_in": "r²SCAN+rVV10", "before_relaxation": {"source": "a measured one from the Crystallography Open Database", "space_group": "P-1", "cell": {"a": 8.34, "b": 11, "c": 13.342, "alpha": 111.41, "beta": 90.51, "gamma": 90.46}, "sites": [["Bi", "2i", 0.149, 0.4011, 0.3377], ["Cu", "2i", 0.2917, 0.6747, 0.6005], ["Cu", "2i", 0.484, 0.1748, 0.8079], ["C", "2i", 0.027, 0.236, 0.7898], ["C", "2i", 0.149, 0.7956, 0.1982], ["C", "2i", 0.231, 0.984, 0.0127], ["C", "2i", 0.241, 0.038, 0.4777], ["C", "2i", 0.316, 0.05, 0.9529], ["C", "2i", 0.325, 0.072, 0.5807], ["C", "2i", 0.358, 0.608, 0.9032], ["C", "2i", 0.391, 0.472, 0.8784], ["N", "2i", 0.28, 0.8189, 0.1915], ["N", "2i", 0.383, 0.0941, 0.9054], ["N", "2i", 0.394, 0.1015, 0.6595], ["N", "2i", 0.416, 0.3646, 0.8566], ["H", "2i", 0.0372, 0.2623, 0.729], ["H", "2i", 0.0628, 0.3057, 0.8538], ["H", "2i", 0.0902, 0.1601, 0.7791], ["H", "2i", 0.1411, 0.0835, 0.4882], ["H", "2i", 0.1567, 0.0435, 0.0603], ["H", "2i", 0.1737, 0.9104, 0.9636], ["H", "2i", 0.2207, 0.9456, 0.4484], ["H", "2i", 0.2713, 0.6165, 0.8583], ["H", "2i", 0.3057, 0.0625, 0.4288], ["H", "2i", 0.3063, 0.9558, 0.054], ["H", "2i", 0.3285, 0.6479, 0.9775], ["H", "2i", 0.4519, 0.6512, 0.8905], ["I", "2i", 0.0699, 0.8446, 0.7011], ["I", "2i", 0.1187, 0.385, 0.1147], ["I", "2i", 0.1823, 0.4432, 0.5975], ["I", "2i", 0.3344, 0.6537, 0.4009], ["I", "2i", 0.439, 0.2306, 0.2908]]}}, "values": {"formation_energy_eV_per_atom": -0.116, "energy_above_hull_meV_per_atom": 209, "cohesive_energy_eV_per_atom": 4.08, "band_gap_eV": 2.25, "gap_is_direct": false, "least_direct_gap_eV": 2.26, "density_g_per_cm3": 3.55, "volume_Å3_per_atom": 16.57, "magnetic_order": "none", "formation_energy_with_spin_orbit_eV_per_atom": -0.104, "band_gap_with_spin_orbit_eV": 1.39, "least_direct_gap_with_spin_orbit_eV": 1.41, "covalent_groups_of_non_metals_per_formula_unit": {"C2H3N": 4}, "dimensions_of_bonding": 1, "is_polar": false, "nearest_neighbours_Å": {"C–H": 1.09, "C–N": 1.15, "Cu–N": 1.93, "Cu–I": 2.59, "Bi–I": 2.96}, "neighbours": {"Bi": "6 I at 2.96 to 3.29 Å [BiI₆ octahedron, uneven bonds, angles 84 to 96°]", "Cu1": "4 I at 2.59 to 2.65 Å [CuI₄ tetrahedron, angles 104 to 116°]", "Cu2": "4 N (2 at 1.93, 1 at 1.94 and 1 at 1.96 Å) [CuN₄ tetrahedron, angles 104 to 116°]", "C1, C3, C4 and C7": "3 H at 1.09 Å and 1 C at 1.44 Å", "C2, C5, C6 and C8": "1 N at 1.15 Å and 1 C at 1.44 Å (N–C–C 178 to 179°)", "N1, N2, N3 and N4": "1 C at 1.15 Å and 1 Cu at 1.93 to 1.96 Å (C–N–Cu 165 to 173°)", "H1, H2, H3, H4, H5, H6, H7, H8, H9, H10, H11 and H12": "1 C at 1.09 Å", "I1, I4 and I5": "1 Cu at 2.59 to 2.62 Å and 1 Bi at 3.01 to 3.12 Å (Cu–I–Bi 84 to 117°)", "I2": "1 Bi at 2.96 Å", "I3": "1 Cu at 2.65 Å and 2 Bi at 3.22 and 3.29 Å"}, "shortest_distances_of_other_pairs_Å": {"Bi–Cu": 3.82}, "lowest_mixture_of_other_formulas": [{"formula": "NH4I", "space_group": "P4/nmm", "share_of_atoms": 0.562, "formation_energy_eV_per_atom": -0.499, "structure_is_from": "the Materials Project"}, {"formula": "C", "share_of_atoms": 0.25}, {"formula": "BiI3", "space_group": "R-3", "share_of_atoms": 0.083, "formation_energy_eV_per_atom": -0.513, "structure_is_from": "the Materials Project"}, {"formula": "Cu", "share_of_atoms": 0.062}, {"formula": "N2", "space_group": "P4_2/mnm", "share_of_atoms": 0.031, "formation_energy_eV_per_atom": -0.047, "structure_is_from": "the Materials Project"}, {"formula": "Bi", "share_of_atoms": 0.01}], "energy_above_that_mixture_meV_per_atom": 209}, "measured": ["Measured at 295 K: a = 8.340 Å, b = 11.000 Å, c = 13.342 Å, α = 111.41°, β = 90.51° and γ = 90.46° (Chai et al., Inorganic chemistry, 2007; COD 4339559). The relaxed volume is 6.9% smaller. In the measured cell, the relaxed fractional coordinates put every atom but H within 0.21 Å of its measured place, and every H within 0.59 Å. A measured place of H is often rough, above all where it was found with X-rays, which hardly see H and put it too near the atom that it is bonded to. One C atom's nearest N in the measured crystal lies at 1.08 Å, and in the relaxed one those two lie 1.15 Å apart. Either the calculation or the measurement may be at fault, since published coordinates are often much less sure than the cell."], "notes_on_the_results": {"notes": ["DFT reaches this structure both by itself and after a learned potential has taken the relaxation's first steps. No distortion of lower symmetry was looked for, except any that an order of spins or orbitals brings, so the crystal may be unstable against one.", "Its volume ends 7% smaller than in the measured structure from which it began. The calculation leaves out thermal and zero-point expansion.", "Through its 6 I, Bi shares edges with 1 Bi and 2 Cu, and a corner with 1 Cu. Through its 4 I, Cu1 shares edges with 2 Bi, and a corner with 1 Bi. Through its 4 N, Cu2 shares no corner. That count leaves out C.", "The strongest bonds, judged by their lengths, form chains and separate CuC₈N₄H₁₂ groups, and the shortest contact between those is N–H at 2.50 Å. That joins two of one kind of part, and not parts of different kinds. Between atoms other than H it is C–C at 3.28 Å.", "The formation energy is relative to rhombohedral Bi, fcc Cu, graphite, N₂ molecules, H₂ molecules and solid I₂.", "No moments survive from a start with parallel spins.", "The band gap is indirect, from a point near k = (0.11, 0.11, 0.22) to the zone-boundary point k = (0.5, −0.5, 0.5). The least direct gap lies at Γ. Here k is in the reciprocal axes of the conventional cell.", "Its band edges weren't searched for again with spin–orbit coupling, so its gap with that may be too wide."]}, "run_times": {"relaxation_and_ground_state": ["The learned potential PET-MAD, first guess at the structure, which DFT may not use (64 atoms): 24 s on 4 vCPUs (Intel Xeon).", "Our DFT code, r²SCAN+rVV10 single point, 3 runs (64 atoms): from 12 s (8 k-points) to 26 s (12 k-points, spin-polarised) on 16 vCPUs (AMD EPYC), summing to 54 s.", "Our DFT code, r²SCAN+rVV10 relaxation, 4 runs (64 atoms): from 32 s (36 k-points, 2 steps) to 66 s (12 k-points, 12 steps) on 16 vCPUs (AMD EPYC), summing to 3.0 min.", "Our DFT code, r²SCAN+rVV10 single point with band energies, 2 runs (64 atoms, 12 k-points): 42 s (bands at 52 k-points) and 63 s (bands at 78 k-points) on 16 vCPUs (AMD EPYC).", "Our DFT code, r²SCAN+rVV10+SOC single point with band energies (64 atoms, 8 k-points, bands at 14 k-points): 69 s on 16 vCPUs (AMD EPYC).", "Together these used 1.8 vCPU-hours."]}}